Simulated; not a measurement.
{"formula": "TlCo2CrCl8", "space_group": "R-3", "property": "magnetic ground state among collinear orders", "method": {"name": "r²SCAN+U+rVV10 (U = 2.3 eV on Co and 1 eV on Cr)", "program": "dft", "known_error": "On oxides and halides with a U in our tests, it told rightly whether a magnet has a net moment or is an antiferromagnet in 158 of 184, missed measured ordered moments by 0.3 μB on average, and gave an order to 10 of 11 that really have none. Its competing phases and elements may have used any of our builds. Put on one zero, their energies agreed within 0.13 meV per atom in nine of ten, but about one magnetic run in fifty ended in another state."}, "notes": ["The moments are spins alone, and a site's is that within a sphere whose radius is about 0.4 of its atom's shortest bond.", "A label such as Cl1 counts that element's sites, in the structure's order.", "The values with spin–orbit coupling rest on a further run, with no atom moved and the spins started along c. All the others leave it out.", "In our tests on five chlorides and bromides, the gap in r²SCAN with a U was up to 1.5 eV too narrow."], "caution": "Some of these results are doubtful; see the notes after them.", "structure": {"cell": {"a": 6.083, "c": 26.292}, "sites": [["Tl", "3a", 0, 0, 0], ["Co", "6c", 0, 0, 0.2431], ["Cr", "3b", 0, 0, 0.5], ["Cl", "6c", 0, 0, 0.327], ["Cl", "18f", 0.0264, 0.3273, 0.552]], "relaxed_in": "r²SCAN+U+rVV10 (U = 2.3 eV on Co and 1 eV on Cr)", "starting_structure": "a calculated one from the Alexandria database"}, "values": {"magnetic_order": "ferrimagnetic", "kind_of_order_is_decided_in_this_method": false, "net_moment_μB_per_formula_unit": 3.0, "magnetisation_T": 0.12, "site_moments_μB": {"Co": 2.55, "Cr": -2.71, "Cl1": 0.07, "Cl2": 0.05}, "with_spin_orbit": {"sizes_of_spin_moments_μB": {"Co": 2.55, "Cr": 2.71}, "net_spin_moment_μB_per_formula_unit": 3.0}, "without_it_on_the_same_k_points": {"sizes_of_spin_moments_μB": {"Co": 2.55, "Cr": 2.71}, "net_spin_moment_μB_per_formula_unit": 3.0}, "list_of_orders": [{"order": "the ground state's order (spins opposed in all of the Co–Cr pairs at 4.05 Å and none of the Co–Co pairs at 5.90 Å)", "energy_meV_per_magnetic_atom": -20}, {"order": "spins opposed in all of the Co–Cr pairs at 4.05 Å and all of the Co–Co pairs at 5.90 Å", "energy_meV_per_magnetic_atom": -19.6}, {"order": "spins opposed in 2/3 of the Co–Cr pairs at 4.05 Å and 1/3 of the Co–Co pairs at 5.90 Å", "energy_meV_per_magnetic_atom": -13.4}, {"order": "parallel spins", "energy_meV_per_magnetic_atom": 0}]}, "ground_state": {"method": "r²SCAN+U+rVV10", "program": "dft", "energy_above_hull_meV_per_atom": 79}, "notes_on_the_results": {"notes": ["By their coarse meshes of k-points, the list's energies can be several meV off.", "The magnetic order is undecided, since the lowest states are too close to rank with confidence. One of them has opposed spins and no net moment, and the values are for another. Spins are opposed in all of the Co–Cr pairs at 4.05 Å and in none of the Co–Co pairs at 5.34 Å.", "This is the lowest state found from 16 collinear starts. The list's distances and energies, per Co or Cr atom, are from rougher runs with fewer k-points, on the structure relaxed from parallel spins. With the two compared states relaxed and with the full k-points, this state lies 20 meV per Co or Cr atom below parallel spins. The gap depends on the order: in r²SCAN+U+rVV10 and on the same k-points, another state, with opposed spins and no net moment, has a gap that is 0.09 eV wider. The list leaves out further states, from −13.1 up.", "The electrons with a U may settle in several states, and this is the lowest that a search found in this cell."]}}